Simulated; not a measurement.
{"formula": "C14H14CdN4S2", "space_group": "P2_1/c", "property": "refractive index and optical absorption", "method": {"name": "r²SCAN+rVV10 by independent particles, moved to HSE06's gap, without excitons, local fields, phonons or spin–orbit coupling", "program": "dft", "known_error": "In our tests on 54 crystals with direct gaps over 1.2 eV, it missed the refractive index measured below the gap by 3% on average, while Abbe numbers were about a quarter too high, and absorption near the edge was often only half the measured."}, "notes": ["Local fields would lower the index and the absorption most for light polarised perpendicular to its chains.", "The remaining notes are on the crystal's structure and ground state.", "The gap in r²SCAN+rVV10 is typically 20 to 30% too narrow, by our tests."], "structure": {"cell": {"a": 10.998, "b": 5.756, "c": 12.876, "beta": 101.73}, "sites": [["Cd", "2a", 0, 0, 0], ["C", "4e", 0.0886, -0.0054, 0.4031], ["C", "4e", 0.2656, 0.239, 0.7148], ["C", "4e", 0.2717, 0.0914, 0.1386], ["C", "4e", 0.347, 0.0518, 0.7261], ["C", "4e", 0.3583, 0.1115, 0.0737], ["C", "4e", 0.434, 0.0307, 0.6617], ["C", "4e", 0.4389, 0.2004, 0.5856], ["N", "4e", 0.0862, 0.1782, 0.4417], ["N", "4e", 0.1849, 0.5933, 0.6226], ["H", "4e", 0.156, 0.6376, 0.6905], ["H", "4e", 0.1977, 0.2541, 0.765], ["H", "4e", 0.2196, 0.7381, 0.5941], ["H", "4e", 0.3428, 0.5784, 0.2862], ["H", "4e", 0.3606, -0.0188, 0.0132], ["H", "4e", 0.4978, 0.6148, 0.172], ["H", "4e", 0.5063, 0.1866, 0.5351], ["S", "4e", 0.0949, 0.7378, 0.3501]], "relaxed_in": "r²SCAN+rVV10", "starting_structure": "a measured one from the Crystallography Open Database"}, "values": {"refractive_index_at_long_wavelengths": 1.8, "electronic_permittivity": 3.23, "refractive_index_at_589_nm": 1.85, "refractive_index_at_589_nm_by_polarisation": {"at 49° from a": 1.67, "at 37° from c": 1.87, "along b": 1.99}, "birefringence_at_long_wavelengths": 0.291, "birefringence_at_589_nm": 0.321, "abbe_number": 23, "onset_of_direct_absorption_at_1_per_μm_eV": 4.78, "onset_above_band_gap_eV": 0.11, "onset_of_direct_absorption_at_10_per_μm_eV": 4.97, "direct_absorption_at_589_nm_per_μm": 0, "efficiency_of_an_ideal_solar_cell_0.5_μm_thick_by_direct_absorption_percent": 0.0}, "ground_state": {"method": "r²SCAN+rVV10", "program": "dft", "energy_above_hull_meV_per_atom": 196, "magnetic_order": "none"}, "notes_on_the_results": {"notes": ["Every transition is moved up by 0.77 eV, which makes the least direct gap 4.67 eV, as in HSE06. That is also its band gap.", "The transition across r²SCAN+rVV10's least direct gap, at Γ, is forbidden or nearly so: its Kane energy 2|p|²/m is under 0.01 eV. The first transition at that point whose mean Kane energy is 1 eV or more lies 0.44 eV higher.", "Some polarisation reaches 1 per μm at 4.74 eV, and at 4.86 eV all of them do, a spread of 0.12 eV. The first polarisation lies along b and the last perpendicular to the bc plane, 90° apart.", "Up to 12 eV, the mean ε₂, smoothed by 0.1 eV, has peaks of 4.2 at 5.4 eV and 6.1 at 6.3 eV.", "The onsets share the error of HSE06's gap. In our tests on crystals other than halides to which it gave 4 to 6 eV, HSE06 missed 14 measured band gaps by 0.4 eV on average, nearly always too narrow, and 28 edges of absorption by as much, either way.", "The remaining notes are on the crystal's structure and ground state.", "Its volume ends 5% smaller than in the measured structure from which it began. The calculation leaves out thermal and zero-point expansion."]}, "run_times": {"this_property": ["HSE06 single point with band energies (70 atoms, 8 k-points, bands at 6 k-points): 33 s on 32 vCPUs (AMD EPYC).", "r²SCAN+rVV10 single point with independent-particle optics (70 atoms, 24 k-points, 12-point k-mesh for the optics, 305 bands, k·p interpolation between the k-points): 61 s on 16 vCPUs (AMD EPYC).", "r²SCAN+rVV10 single point with independent-particle optics (70 atoms, 24 k-points, 1 k-point for the optics, 111 empty bands): 32 s on 16 vCPUs (AMD EPYC).", "Together these used 42 vCPU-minutes."]}}